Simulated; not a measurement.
{"formula": "ZrCuGe2", "space_group": "P4/nmm", "property": "dilute substitutional solute", "of": {"solute": "B", "on_the_site_of": "Ge"}, "method": {"name": "r²SCAN supercell, relaxed in a fixed cell and corrected for its strain", "program": "dft", "known_error": "In pure non-magnetic metals, plain r²SCAN missed 22 measured heats of solution by 0.13 eV on average and up to 0.5, 32 changes of volume by 0.6 Å³ and up to 3.8, with transition metals' the worst, and 18 bindings with a vacancy by 0.07 eV and up to 0.2, and all three heats at saturation were 0.3 to 0.7 eV too high; no compound was checked."}, "notes": ["One atom of B took the place of one of Ge in a supercell of 64 atoms that repeats every 10.7 Å, and the atoms were relaxed in the fixed cell. Each of two unlike sites was calculated.", "An element's sites are numbered in the order in which the structure lists them."], "caution": "Some of these results are doubtful; see the notes after them.", "values": {"replaces": "Ge", "site": ["Ge", "2c", 0.25, 0.25, 0.8293], "heat_of_solution_from_its_element_eV": 1.35, "chemical_potential_of_the_replaced_atom_for_that_heat_from_its_element_eV": -0.12, "heat_of_solution_at_saturation_eV": 2.04, "change_of_volume_Å3_per_solute_atom": -7.9}, "structure": {"origin_choice": 2, "cell": {"a": 3.788, "c": 9.2}, "sites": [["Zr", "2c", 0.25, 0.25, 0.2624], ["Cu", "2a", 0.75, 0.25, 0], ["Ge", "2b", 0.75, 0.25, 0.5], ["Ge", "2c", 0.25, 0.25, 0.8293]], "relaxed_in": "r²SCAN", "starting_structure": "a calculated one from the Materials Project"}, "ground_state": {"method": "r²SCAN", "program": "dft", "energy_above_hull_meV_per_atom": 0, "magnetic_order": "none"}, "notes_on_the_results": {"notes": ["Its heat of solution on Ge2 is 1.35 eV, counted from α-rhombohedral B (space group R-3m). That is for the growth of the host that favours the solute most, with a chemical potential, counted from the element at 0 K, of −0.12 eV for Ge, in equilibrium with solid ZrCuGe from the Materials Project. The heat would be 2.10 eV on Ge1. At saturation the heat on Ge2 is 2.04 eV, with chemical potentials, counted from the elements at 0 K, of −0.58 eV for B and 0.00 eV for Ge, in equilibrium with elemental Cu and solid ZrB₂ from the Materials Project. The higher the heat at saturation, the less dissolves there. The other elements' sites weren't calculated, and may be cheaper.", "With the B on Ge2, relaxing moves the nearest atoms: 4 Cu by 0.14 Å inwards; 4 Zr by 0.08 Å inwards. The B ends 0.31 Å off the site, and as nearest neighbours has 4 Cu at 2.14 Å and 4 Zr at 2.84 Å. By the cell's stress and the host's bulk modulus, each atom of B would shrink the crystal by 7.9 Å³, or 48% of a mean atom's volume. For the fixed cell's strain, 0.02 eV has been taken off its energy there. This state has no moments, and no run started with one on the solute.", "On Ge1 the B would change the volume by −7.9 Å³, and has 4 Ge at 2.49 Å and 4 Zr at 2.84 Å.", "No site between the atoms was calculated, and B usually prefers one in a metal. Each cell was relaxed again after the B had been pushed 0.3 Å off its place, so that no symmetry could hold it. That gained no more than 0.02 eV. A lower form may still have been missed. Zero-point motion and the entropy of vibrations are left out."]}, "run_times": {"this_property": ["Choice of a supercell: 4 s on 16 vCPUs (AMD EPYC).", "r²SCAN single point, 3 runs (8 atoms, 1,024 k-points): 16 to 18 s each on 4 vCPUs (AMD EPYC), summing to 52 s.", "r²SCAN single point, 4 runs (64 atoms): from 39 s (16 k-points, spin-polarised) to 1.7 min (128 k-points) on 16 vCPUs (AMD EPYC), summing to 4.8 min.", "r²SCAN relaxation in a fixed cell, 6 runs (64 atoms, 16 k-points): from 26 s (4 steps) to 96 s (6 steps) on 16 vCPUs (AMD EPYC), summing to 5.0 min.", "Together these used 2.7 vCPU-hours.", "Its runs, timed or not, include those on the perfect crystal, but not any shared ones behind its elements' energies and its competing phases."]}}